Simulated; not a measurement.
{"series": "dissociative adsorption, as the reaction changes (crystal: Ge; face: (001)-2×1; cover of the other sites: none; strain: strained by −3.0% in its plane; at the two atoms of one dimer (bare Ge and bare Ge))", "what_changes": "the reaction", "about": "These values are gathered from the members' own records, and the series may have further members that aren't given here. A pair of members is compared in the methods that have both. The methods disagree on it if two put it in opposite orders, each by more than any stated margin, and it's otherwise too close to tell if one is within that margin. Signs are counted likewise. A percentage is null where the mean size is within the margin. Agreement between methods doesn't show that they're right.", "quantities": [{"quantity": "the barrier from the lowest earlier minimum on the surface to the saddle, in eV", "methods_and_checks": ["Plane-wave PAW DFT on slabs in the DFT code, with no zero-point terms. A learned potential proposed the structures, r²SCAN+rVV10 converged them, and any other method is a single point on those. This sort of step missed our check against measurements. Against 3 measured activation energies of hydrides' and HCl's sticking on Si(001) and Ge(001), with zero-point terms added and the lowest of our mechanisms for each, r²SCAN+rVV10 was off by 0.33 eV on average (98% of their mean size), and too low in each. On the same structures the error was 0.26 eV (77%) in HSE06-D3(BJ), 0.21 eV (62%) in rev-vdW-DF2, 0.19 eV (57%) in RPBE. An apparent activation energy of sticking is only a rough measure of the saddle's energy from the gas. RPBE has no dispersion term, so can put a state that dispersion binds, as it does a large adsorbed molecule, far too high. The methods' agreement is therefore also counted without it."], "members": [{"member": "AsH₃(g) → AsH₂* + H*", "r²SCAN+rVV10": 0.76, "HSE06-D3(BJ)": 0.88, "rev-vdW-DF2": 0.78, "RPBE": 0.76}, {"member": "BH₃(g) → BH₂* + H*", "note": "Its own record lists a doubt. In its lowest product a fragment is also bonded to a further atom of the surface, and other members may have missed such a form.", "r²SCAN+rVV10": 0.13, "HSE06-D3(BJ)": 0.14, "rev-vdW-DF2": 0.19, "RPBE": 0.2}, {"member": "GeH₄(g) → GeH₃* + H*", "r²SCAN+rVV10": 0.71, "HSE06-D3(BJ)": 0.83, "rev-vdW-DF2": 0.79, "RPBE": 0.67}, {"member": "PH₃(g) → PH₂* + H*", "r²SCAN+rVV10": 0.92, "HSE06-D3(BJ)": 1.05, "rev-vdW-DF2": 0.95, "RPBE": 0.93}, {"member": "SiH₂Cl₂(g) → SiHCl₂* + H*", "r²SCAN+rVV10": 0.58, "HSE06-D3(BJ)": 0.65, "rev-vdW-DF2": 0.66, "RPBE": 0.64}, {"member": "SiH₃CH₃(g) → SiH₂CH₃* + H*", "r²SCAN+rVV10": 0.66, "HSE06-D3(BJ)": 0.76, "rev-vdW-DF2": 0.78, "RPBE": 0.67}, {"member": "SiH₄(g) → SiH₃* + H*", "r²SCAN+rVV10": 0.6, "HSE06-D3(BJ)": 0.69, "rev-vdW-DF2": 0.74, "RPBE": 0.75}, {"member": "Si₂H₆(g) → Si₂H₅* + H*", "r²SCAN+rVV10": 0.51, "HSE06-D3(BJ)": 0.63, "rev-vdW-DF2": 0.56, "RPBE": 0.37}], "agreement": {"margin": 0.03, "all methods but RPBE": {"on_each_member's_sign": {"agree": 8, "disagree": 0}, "on_each_pair's_order": {"agree": 23, "disagree": 0, "too_close_to_tell": 5}}, "all methods": {"on_each_member's_sign": {"agree": 8, "disagree": 0}, "on_each_pair's_order": {"agree": 18, "disagree": 2, "too_close_to_tell": 8}}, "HSE06-D3(BJ) against r²SCAN+rVV10": {"on_each_member's_sign": {"agree": 8, "disagree": 0}, "on_each_pair's_order": {"agree": 26, "disagree": 0, "too_close_to_tell": 2}, "mean_difference": 0.095, "mean_absolute_difference_as_percent_of_the_mean_size": 15.6, "mean_absolute_difference_in_changes_between_members_as_percent_of_their_mean_size": 16.6}, "rev-vdW-DF2 against r²SCAN+rVV10": {"on_each_member's_sign": {"agree": 8, "disagree": 0}, "on_each_pair's_order": {"agree": 24, "disagree": 0, "too_close_to_tell": 4}, "mean_difference": 0.0725, "mean_absolute_difference_as_percent_of_the_mean_size": 11.9, "mean_absolute_difference_in_changes_between_members_as_percent_of_their_mean_size": 19.4}, "RPBE against r²SCAN+rVV10": {"on_each_member's_sign": {"agree": 8, "disagree": 0}, "on_each_pair's_order": {"agree": 21, "disagree": 2, "too_close_to_tell": 5}, "mean_difference": 0.015, "mean_absolute_difference_as_percent_of_the_mean_size": 9.9, "mean_absolute_difference_in_changes_between_members_as_percent_of_their_mean_size": 38.2}}}, {"quantity": "the largest rise on the whole way from the reactants to the products, any desorption included, in eV", "methods_and_checks": ["Plane-wave PAW DFT on slabs in the DFT code, with no zero-point terms. A learned potential proposed the structures, r²SCAN+rVV10 converged them, and any other method is a single point on those. This sort of step missed our check against measurements. Against 3 measured activation energies of hydrides' and HCl's sticking on Si(001) and Ge(001), with zero-point terms added and the lowest of our mechanisms for each, r²SCAN+rVV10 was off by 0.33 eV on average (98% of their mean size), and too low in each. On the same structures the error was 0.26 eV (77%) in HSE06-D3(BJ), 0.21 eV (62%) in rev-vdW-DF2, 0.19 eV (57%) in RPBE. An apparent activation energy of sticking is only a rough measure of the saddle's energy from the gas. RPBE has no dispersion term, so can put a state that dispersion binds, as it does a large adsorbed molecule, far too high. The methods' agreement is therefore also counted without it."], "members": [{"member": "AsH₃(g) → AsH₂* + H*", "r²SCAN+rVV10": 0.76, "HSE06-D3(BJ)": 0.88, "rev-vdW-DF2": 0.78, "RPBE": 0.76}, {"member": "BH₃(g) → BH₂* + H*", "note": "Its own record lists a doubt. In its lowest product a fragment is also bonded to a further atom of the surface, and other members may have missed such a form.", "r²SCAN+rVV10": 0.13, "HSE06-D3(BJ)": 0.14, "rev-vdW-DF2": 0.19, "RPBE": 0.2}, {"member": "GeH₄(g) → GeH₃* + H*", "r²SCAN+rVV10": 0.71, "HSE06-D3(BJ)": 0.83, "rev-vdW-DF2": 0.79, "RPBE": 0.83}, {"member": "PH₃(g) → PH₂* + H*", "r²SCAN+rVV10": 0.92, "HSE06-D3(BJ)": 1.05, "rev-vdW-DF2": 0.95, "RPBE": 0.93}, {"member": "SiH₂Cl₂(g) → SiHCl₂* + H*", "r²SCAN+rVV10": 0.58, "HSE06-D3(BJ)": 0.65, "rev-vdW-DF2": 0.66, "RPBE": 0.88}, {"member": "SiH₃CH₃(g) → SiH₂CH₃* + H*", "r²SCAN+rVV10": 0.66, "HSE06-D3(BJ)": 0.76, "rev-vdW-DF2": 0.78, "RPBE": 0.87}, {"member": "SiH₄(g) → SiH₃* + H*", "r²SCAN+rVV10": 0.6, "HSE06-D3(BJ)": 0.69, "rev-vdW-DF2": 0.74, "RPBE": 0.85}, {"member": "Si₂H₆(g) → Si₂H₅* + H*", "r²SCAN+rVV10": 0.51, "HSE06-D3(BJ)": 0.63, "rev-vdW-DF2": 0.56, "RPBE": 0.84}], "agreement": {"margin": 0.03, "all methods but RPBE": {"on_each_member's_sign": {"agree": 8, "disagree": 0}, "on_each_pair's_order": {"agree": 23, "disagree": 0, "too_close_to_tell": 5}}, "all methods": {"on_each_member's_sign": {"agree": 8, "disagree": 0}, "on_each_pair's_order": {"agree": 13, "disagree": 7, "too_close_to_tell": 8}}, "HSE06-D3(BJ) against r²SCAN+rVV10": {"on_each_member's_sign": {"agree": 8, "disagree": 0}, "on_each_pair's_order": {"agree": 26, "disagree": 0, "too_close_to_tell": 2}, "mean_difference": 0.095, "mean_absolute_difference_as_percent_of_the_mean_size": 15.6, "mean_absolute_difference_in_changes_between_members_as_percent_of_their_mean_size": 16.6}, "rev-vdW-DF2 against r²SCAN+rVV10": {"on_each_member's_sign": {"agree": 8, "disagree": 0}, "on_each_pair's_order": {"agree": 24, "disagree": 0, "too_close_to_tell": 4}, "mean_difference": 0.0725, "mean_absolute_difference_as_percent_of_the_mean_size": 11.9, "mean_absolute_difference_in_changes_between_members_as_percent_of_their_mean_size": 19.4}, "RPBE against r²SCAN+rVV10": {"on_each_member's_sign": {"agree": 8, "disagree": 0}, "on_each_pair's_order": {"agree": 14, "disagree": 7, "too_close_to_tell": 7}, "mean_difference": 0.161, "mean_absolute_difference_as_percent_of_the_mean_size": 26.5, "mean_absolute_difference_in_changes_between_members_as_percent_of_their_mean_size": 60.7}}}, {"quantity": "the saddle's energy from the gas, in eV", "methods_and_checks": ["Plane-wave PAW DFT on slabs in the DFT code, with no zero-point terms. A learned potential proposed the structures, r²SCAN+rVV10 converged them, and any other method is a single point on those. This sort of step missed our check against measurements. Against 3 measured activation energies of hydrides' and HCl's sticking on Si(001) and Ge(001), with zero-point terms added and the lowest of our mechanisms for each, r²SCAN+rVV10 was off by 0.33 eV on average (98% of their mean size), and too low in each. On the same structures the error was 0.26 eV (77%) in HSE06-D3(BJ), 0.21 eV (62%) in rev-vdW-DF2, 0.19 eV (57%) in RPBE. An apparent activation energy of sticking is only a rough measure of the saddle's energy from the gas. RPBE has no dispersion term, so can put a state that dispersion binds, as it does a large adsorbed molecule, far too high. The methods' agreement is therefore also counted without it."], "members": [{"member": "AsH₃(g) → AsH₂* + H*", "r²SCAN+rVV10": -0.07, "HSE06-D3(BJ)": -0.13, "rev-vdW-DF2": 0.16, "RPBE": 0.59}, {"member": "BH₃(g) → BH₂* + H*", "note": "Its own record lists a doubt. In its lowest product a fragment is also bonded to a further atom of the surface, and other members may have missed such a form.", "r²SCAN+rVV10": -1.31, "HSE06-D3(BJ)": -1.28, "rev-vdW-DF2": -0.97, "RPBE": -0.64}, {"member": "GeH₄(g) → GeH₃* + H*", "r²SCAN+rVV10": 0.29, "HSE06-D3(BJ)": 0.28, "rev-vdW-DF2": 0.45, "RPBE": 0.83}, {"member": "PH₃(g) → PH₂* + H*", "r²SCAN+rVV10": -0.13, "HSE06-D3(BJ)": -0.12, "rev-vdW-DF2": 0.12, "RPBE": 0.56}, {"member": "SiH₂Cl₂(g) → SiHCl₂* + H*", "r²SCAN+rVV10": 0.14, "HSE06-D3(BJ)": 0.06, "rev-vdW-DF2": 0.27, "RPBE": 0.88}, {"member": "SiH₃CH₃(g) → SiH₂CH₃* + H*", "r²SCAN+rVV10": 0.16, "HSE06-D3(BJ)": 0.13, "rev-vdW-DF2": 0.38, "RPBE": 0.87}, {"member": "SiH₄(g) → SiH₃* + H*", "r²SCAN+rVV10": 0.27, "HSE06-D3(BJ)": 0.26, "rev-vdW-DF2": 0.48, "RPBE": 0.85}, {"member": "Si₂H₆(g) → Si₂H₅* + H*", "r²SCAN+rVV10": -0.01, "HSE06-D3(BJ)": -0.14, "rev-vdW-DF2": 0.17, "RPBE": 0.84}], "agreement": {"margin": 0.03, "all methods but RPBE": {"on_each_member's_sign": {"agree": 5, "disagree": 3}, "on_each_pair's_order": {"agree": 23, "disagree": 0, "too_close_to_tell": 5}}, "all methods": {"on_each_member's_sign": {"agree": 5, "disagree": 3}, "on_each_pair's_order": {"agree": 16, "disagree": 2, "too_close_to_tell": 10}}, "HSE06-D3(BJ) against r²SCAN+rVV10": {"on_each_member's_sign": {"agree": 7, "disagree": 0, "too_close_to_tell": 1}, "on_each_pair's_order": {"agree": 23, "disagree": 0, "too_close_to_tell": 5}, "mean_difference": -0.035, "mean_absolute_difference_as_percent_of_the_mean_size": 15.1, "mean_absolute_difference_in_changes_between_members_as_percent_of_their_mean_size": 12.4}, "rev-vdW-DF2 against r²SCAN+rVV10": {"on_each_member's_sign": {"agree": 5, "disagree": 2, "too_close_to_tell": 1}, "on_each_pair's_order": {"agree": 25, "disagree": 0, "too_close_to_tell": 3}, "mean_difference": 0.215, "mean_absolute_difference_as_percent_of_the_mean_size": 72.3, "mean_absolute_difference_in_changes_between_members_as_percent_of_their_mean_size": 14.8}, "RPBE against r²SCAN+rVV10": {"on_each_member's_sign": {"agree": 5, "disagree": 2, "too_close_to_tell": 1}, "on_each_pair's_order": {"agree": 18, "disagree": 2, "too_close_to_tell": 8}, "mean_difference": 0.68, "mean_absolute_difference_as_percent_of_the_mean_size": 228.6, "mean_absolute_difference_in_changes_between_members_as_percent_of_their_mean_size": 22.4}}}, {"quantity": "the adsorption energy, in eV", "methods_and_checks": ["Plane-wave PAW DFT on slabs in the DFT code, with no zero-point terms. A learned potential proposed the structures, r²SCAN+rVV10 converged them, and any other method is a single point on those. This sort of step missed our check against measurements. Against 3 measured activation energies of hydrides' and HCl's sticking on Si(001) and Ge(001), with zero-point terms added and the lowest of our mechanisms for each, r²SCAN+rVV10 was off by 0.33 eV on average (98% of their mean size), and too low in each. On the same structures the error was 0.26 eV (77%) in HSE06-D3(BJ), 0.21 eV (62%) in rev-vdW-DF2, 0.19 eV (57%) in RPBE. An apparent activation energy of sticking is only a rough measure of the saddle's energy from the gas. RPBE has no dispersion term, so can put a state that dispersion binds, as it does a large adsorbed molecule, far too high. The methods' agreement is therefore also counted without it."], "members": [{"member": "AsH₃(g) → AsH₂* + H*", "r²SCAN+rVV10": -0.83, "HSE06-D3(BJ)": -1.0, "rev-vdW-DF2": -0.62, "RPBE": -0.17}, {"member": "BH₃(g) → BH₂* + H*", "note": "Its own record lists a doubt. In its lowest product a fragment is also bonded to a further atom of the surface, and other members may have missed such a form.", "r²SCAN+rVV10": -1.44, "HSE06-D3(BJ)": -1.42, "rev-vdW-DF2": -1.16, "RPBE": -0.84}, {"member": "GeH₄(g) → GeH₃* + H*", "r²SCAN+rVV10": -0.42, "HSE06-D3(BJ)": -0.55, "rev-vdW-DF2": -0.34, "RPBE": 0.17}, {"member": "PH₃(g) → PH₂* + H*", "r²SCAN+rVV10": -1.05, "HSE06-D3(BJ)": -1.17, "rev-vdW-DF2": -0.82, "RPBE": -0.38}, {"member": "SiH₂Cl₂(g) → SiHCl₂* + H*", "r²SCAN+rVV10": -0.43, "HSE06-D3(BJ)": -0.59, "rev-vdW-DF2": -0.38, "RPBE": 0.24}, {"member": "SiH₃CH₃(g) → SiH₂CH₃* + H*", "r²SCAN+rVV10": -0.51, "HSE06-D3(BJ)": -0.62, "rev-vdW-DF2": -0.39, "RPBE": 0.2}, {"member": "SiH₄(g) → SiH₃* + H*", "r²SCAN+rVV10": -0.34, "HSE06-D3(BJ)": -0.42, "rev-vdW-DF2": -0.26, "RPBE": 0.1}, {"member": "Si₂H₆(g) → Si₂H₅* + H*", "r²SCAN+rVV10": -0.52, "HSE06-D3(BJ)": -0.76, "rev-vdW-DF2": -0.39, "RPBE": 0.47}], "agreement": {"margin": 0.03, "all methods but RPBE": {"on_each_member's_sign": {"agree": 8, "disagree": 0}, "on_each_pair's_order": {"agree": 24, "disagree": 0, "too_close_to_tell": 4}}, "all methods": {"on_each_member's_sign": {"agree": 3, "disagree": 5}, "on_each_pair's_order": {"agree": 18, "disagree": 8, "too_close_to_tell": 2}}, "HSE06-D3(BJ) against r²SCAN+rVV10": {"on_each_member's_sign": {"agree": 8, "disagree": 0}, "on_each_pair's_order": {"agree": 25, "disagree": 0, "too_close_to_tell": 3}, "mean_difference": -0.124, "mean_absolute_difference_as_percent_of_the_mean_size": 18.6, "mean_absolute_difference_in_changes_between_members_as_percent_of_their_mean_size": 20.1}, "rev-vdW-DF2 against r²SCAN+rVV10": {"on_each_member's_sign": {"agree": 8, "disagree": 0}, "on_each_pair's_order": {"agree": 24, "disagree": 0, "too_close_to_tell": 4}, "mean_difference": 0.148, "mean_absolute_difference_as_percent_of_the_mean_size": 21.3, "mean_absolute_difference_in_changes_between_members_as_percent_of_their_mean_size": 22.9}, "RPBE against r²SCAN+rVV10": {"on_each_member's_sign": {"agree": 3, "disagree": 5}, "on_each_pair's_order": {"agree": 19, "disagree": 6, "too_close_to_tell": 3}, "mean_difference": 0.666, "mean_absolute_difference_as_percent_of_the_mean_size": 96.2, "mean_absolute_difference_in_changes_between_members_as_percent_of_their_mean_size": 38.7}}}, {"quantity": "the reaction energy, in eV", "methods_and_checks": ["Plane-wave PAW DFT on slabs in the DFT code, with no zero-point terms. A learned potential proposed the structures, r²SCAN+rVV10 converged them, and any other method is a single point on those. This sort of step missed our check against measurements. Against 3 measured activation energies of hydrides' and HCl's sticking on Si(001) and Ge(001), with zero-point terms added and the lowest of our mechanisms for each, r²SCAN+rVV10 was off by 0.33 eV on average (98% of their mean size), and too low in each. On the same structures the error was 0.26 eV (77%) in HSE06-D3(BJ), 0.21 eV (62%) in rev-vdW-DF2, 0.19 eV (57%) in RPBE. An apparent activation energy of sticking is only a rough measure of the saddle's energy from the gas. RPBE has no dispersion term, so can put a state that dispersion binds, as it does a large adsorbed molecule, far too high. The methods' agreement is therefore also counted without it."], "members": [{"member": "AsH₃(g) → AsH₂* + H*", "r²SCAN+rVV10": -1.73, "HSE06-D3(BJ)": -1.83, "rev-vdW-DF2": -1.35, "RPBE": -0.93}, {"member": "BH₃(g) → BH₂* + H*", "note": "Its own record lists a doubt. In its lowest product a fragment is also bonded to a further atom of the surface, and other members may have missed such a form.", "r²SCAN+rVV10": -1.66, "HSE06-D3(BJ)": -1.63, "rev-vdW-DF2": -1.33, "RPBE": -0.93}, {"member": "GeH₄(g) → GeH₃* + H*", "r²SCAN+rVV10": -1.65, "HSE06-D3(BJ)": -1.73, "rev-vdW-DF2": -1.28, "RPBE": -0.9}, {"member": "PH₃(g) → PH₂* + H*", "r²SCAN+rVV10": -1.54, "HSE06-D3(BJ)": -1.6, "rev-vdW-DF2": -1.16, "RPBE": -0.76}, {"member": "SiH₂Cl₂(g) → SiHCl₂* + H*", "r²SCAN+rVV10": -1.75, "HSE06-D3(BJ)": -1.91, "rev-vdW-DF2": -1.37, "RPBE": -0.7}, {"member": "SiH₃CH₃(g) → SiH₂CH₃* + H*", "r²SCAN+rVV10": -1.6, "HSE06-D3(BJ)": -1.69, "rev-vdW-DF2": -1.21, "RPBE": -0.73}, {"member": "SiH₄(g) → SiH₃* + H*", "r²SCAN+rVV10": -1.52, "HSE06-D3(BJ)": -1.59, "rev-vdW-DF2": -1.13, "RPBE": -0.77}, {"member": "Si₂H₆(g) → Si₂H₅* + H*", "r²SCAN+rVV10": -1.76, "HSE06-D3(BJ)": -1.93, "rev-vdW-DF2": -1.34, "RPBE": -0.64}], "agreement": {"margin": 0.03, "all methods but RPBE": {"on_each_member's_sign": {"agree": 8, "disagree": 0}, "on_each_pair's_order": {"agree": 19, "disagree": 2, "too_close_to_tell": 7}}, "all methods": {"on_each_member's_sign": {"agree": 8, "disagree": 0}, "on_each_pair's_order": {"agree": 7, "disagree": 14, "too_close_to_tell": 7}}, "HSE06-D3(BJ) against r²SCAN+rVV10": {"on_each_member's_sign": {"agree": 8, "disagree": 0}, "on_each_pair's_order": {"agree": 21, "disagree": 1, "too_close_to_tell": 6}, "mean_difference": -0.0875, "mean_absolute_difference_as_percent_of_the_mean_size": 5.8, "mean_absolute_difference_in_changes_between_members_as_percent_of_their_mean_size": 63.9}, "rev-vdW-DF2 against r²SCAN+rVV10": {"on_each_member's_sign": {"agree": 8, "disagree": 0}, "on_each_pair's_order": {"agree": 21, "disagree": 0, "too_close_to_tell": 7}, "mean_difference": 0.38, "mean_absolute_difference_as_percent_of_the_mean_size": 23.0, "mean_absolute_difference_in_changes_between_members_as_percent_of_their_mean_size": 24.3}, "RPBE against r²SCAN+rVV10": {"on_each_member's_sign": {"agree": 8, "disagree": 0}, "on_each_pair's_order": {"agree": 9, "disagree": 10, "too_close_to_tell": 9}, "mean_difference": 0.856, "mean_absolute_difference_as_percent_of_the_mean_size": 51.9, "mean_absolute_difference_in_changes_between_members_as_percent_of_their_mean_size": 147.3}}}]}